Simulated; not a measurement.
{"formula": "HfZrNi", "space_group": "Cm", "property": "optical response and colour of a metal", "method": {"name": "r²SCAN", "program": "dft", "known_error": "In our tests on 21 metals, its reflectance near 633 nm missed the measured one by 4 percentage points in the median, but by 19 to 28 in copper, TiN and AuAl₂, and in an earlier test by 38 in VN."}, "notes": ["The spectrum is that of independent particles, without local fields or spin–orbit coupling. The free electrons' damping isn't calculated, but taken as 0.1 eV. The transitions between bands are smeared by 0.1 eV, and their lifetimes, which would smooth peaks and dips, are left out.", "A reflectance is a flat surface's at normal incidence, and the colour is that of its mirror reflection in daylight. They and ε are means over polarisations. The film is free-standing and has that mean ε, and the sunlight is AM1.5G. The sphere is far smaller than the wavelength, and a value for a range is a mean over photon energy.", "The lowest plasmon is taken as the first energy at which ε₁ rises through zero with an ε₂ under 2, or under 5 if that zero is sharp. The strongest peak of energy loss can lie far higher. Over 8 eV ε₁ often grazes zero, so the plasmon can be many eV wide, and another zero could have counted. Its energy hasn't been tested against measurement."], "structure": {"cell": {"a": 10.546, "b": 3.23, "c": 7.842, "beta": 123.94}, "sites": [["Hf", "2a", 0, 0, 0], ["Hf", "2a", 0.4172, 0, 0.2846], ["Zr", "2a", 0.1554, 0, 0.7139], ["Zr", "2a", 0.7397, 0, 0.4229], ["Ni", "2a", 0.4425, 0, 0.7002], ["Ni", "2a", 0.7133, 0, 0.0155]], "relaxed_in": "r²SCAN", "starting_structure": "a calculated one from the Alexandria database"}, "values": {"unscreened_plasma_energy_of_free_electrons_eV": 2.96, "least_unscreened_plasma_energy_over_polarisations_eV": 2.4, "polarisation_of_plasmon_and_onset": "in the direction in which the crystal conducts best", "lowest_plasmon_eV": 15.48, "interband_onset_eV": null, "reflectance_percent": {"450 nm": 54, "550 nm": 56, "633 nm": 59, "650 nm": 59}, "permittivity_at_633_nm": {"ε1": -2.8, "ε2": 25}, "interband_ε2": {"0.5 eV": 66, "0.75 eV": 50, "1 eV": 42, "1.25 eV": 34, "1.5 eV": 33, "2 eV": 24, "3 eV": 15, "5 eV": 9.1}, "plasmonic_quality_−ε1/ε2_at_633_nm": 0.11, "colour_CIELAB": {"L*": 80, "a*": 1, "b*": 2, "C*": 3}, "sunlight_absorbed_by_an_opaque_piece_percent": 40, "daylight_through_a_10_nm_film_percent": 21, "width_of_hyperbolic_range_eV": 0.0, "absorption_of_a_small_sphere_in_water_um2_per_um3": {"400 to 700 nm": 14, "700 to 1350 nm": 4.2}, "mean_interband_ε2_from_800_to_2500_nm": 43}, "ground_state": {"method": "r²SCAN", "program": "dft", "energy_above_hull_meV_per_atom": 40, "magnetic_order": "none"}, "notes_on_the_results": {"notes": ["The free electrons' plasma energy is 2.96 eV (3.4 along b, 2.9 at 9° from a and 2.4 nearly perpendicular to the ab plane). The plasmon is given for light polarised in the direction in which the crystal conducts best. That polarisation's ε₁ first rises through zero at 1.07 eV, but with an ε₂ of 40 that is too damped to count as a plasmon. The lowest zero that is sharp, or has little loss, is the plasmon at 15.48 eV.", "For light polarised in the direction in which the crystal conducts best, the ε₂ of the transitions between bands is already over 1 at 0.3 eV, the lowest energy that is looked at, so no onset is given. A clear window, in which it stays under 1 just above the plasmon, is looked for only where the plasmon lies under 5 eV.", "At 633 nm, depending on the polarisation, the reflectance runs from 56 to 62%, a contrast of 6 points.", "The absorption of a small sphere of it in water has no strong, clear peak between 0.5 and 5 eV, but rises to 58 μm² per μm³ by 5 eV. The sphere's plasmon needs ε₁ near −3.5 and a small ε₂.", "From 0.35 eV to 1.12 eV, ε₁ is negative for one polarisation and positive for another, and that is the widest of several such stretches. But to count as hyperbolic it has to be larger in size than ε₂ in both, and no such range is 0.05 eV wide. Within that stretch it comes nearest at 0.53 eV, where ε is −17 + 63i at 20° from a and 5.8 + 73i at 53° from c.", "The remaining notes are on the crystal's structure and ground state.", "Another structure of this formula, one from Alexandria in space group Fmmm, lies 21 meV per atom below the crystal."]}, "run_times": {"this_property": ["r²SCAN single point with independent-particle optics (6 atoms, 540 k-points, 120 bands, k·p interpolation between the k-points): 3.5 min on 4 vCPUs (Intel Xeon)."]}}